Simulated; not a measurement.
{"formula": "NH4Eu(SO4)2", "space_group": "P2_1/c", "property": "magnetic ground state among collinear orders", "method": {"name": "r²SCAN+rVV10", "program": "dft", "known_error": "On compounds whose moments are Eu's in our tests, it told rightly whether a magnet has a net moment or is an antiferromagnet in 40 of 65, gave a net moment to 25 of the 51 antiferromagnets, and gave moments to all 6 that have no magnetic order. Its competing phases and elements may have used any of our builds. Put on one zero, their energies agreed within 0.13 meV per atom in nine of ten, but about one magnetic run in fifty ended in another state."}, "notes": ["The moments are spins alone, and a site's is that within a sphere whose radius is about 0.4 of its atom's shortest bond.", "r²SCAN puts Eu's filled 4f levels too high, which narrows the gap of a compound of divalent Eu or closes it, and its volume can be 5% too small. It also binds trivalent Eu too weakly, by about 0.6 eV for each Eu atom beyond its usual error, in our test against measurement.", "Beside the open 4f shell of trivalent Ce, Eu or Yb, the gap in r²SCAN+rVV10 usually opens at the 4f levels, and was 4 to 8 times too narrow in our tests on five oxides."], "caution": "Some of these results are doubtful; see the notes after them.", "structure": {"cell": {"a": 8.694, "b": 7.09, "c": 10.661, "beta": 91.76}, "sites": [["N", "4e", 0.0695, 0.1483, 0.3408], ["H", "4e", 0.0174, 0.6018, 0.1047], ["H", "4e", 0.0322, 0.138, 0.2487], ["H", "4e", 0.0927, 0.2133, 0.8631], ["H", "4e", 0.1653, 0.0667, 0.3549], ["Eu", "4e", 0.4458, 0.6719, 0.6519], ["S", "4e", 0.2317, 0.6655, 0.4165], ["S", "4e", 0.3212, 0.1681, 0.6117], ["O", "4e", 0.1031, 0.5467, 0.3777], ["O", "4e", 0.1556, 0.1537, 0.6067], ["O", "4e", 0.2078, 0.7383, 0.0382], ["O", "4e", 0.2658, 0.6918, 0.8195], ["O", "4e", 0.3716, 0.1619, 0.188], ["O", "4e", 0.3728, 0.549, 0.4449], ["O", "4e", 0.3857, 0.1697, 0.4857], ["O", "4e", 0.3968, 0.01, 0.6854]], "relaxed_in": "r²SCAN+rVV10", "starting_structure": "a measured one from the Crystallography Open Database"}, "values": {"magnetic_order": "ferromagnetic", "kind_of_order_is_decided_in_this_method": false, "net_moment_μB_per_formula_unit": 6.0, "magnetisation_T": 0.43, "site_moments_μB": {"Eu": 6.01}, "list_of_orders": [{"order": "parallel spins", "energy_meV_per_magnetic_atom": 0}, {"order": "spins opposed in none of the Eu–Eu pairs at 4.18 Å, none at 4.21 Å and all at 8.66 Å", "energy_meV_per_magnetic_atom": 0.0}, {"order": "spins opposed in none of the Eu–Eu pairs at 4.18 Å, half at 4.21 Å and all at 8.66 Å", "energy_meV_per_magnetic_atom": 1.1}, {"order": "spins opposed in none of the Eu–Eu pairs at 4.18 Å, half at 4.21 Å and none at 8.66 Å", "energy_meV_per_magnetic_atom": 1.1}, {"order": "spins opposed in all of the Eu–Eu pairs at 4.18 Å, half at 4.21 Å and all at 8.66 Å", "energy_meV_per_magnetic_atom": 3.1}]}, "ground_state": {"method": "r²SCAN+rVV10", "program": "dft", "energy_above_hull_meV_per_atom": 0}, "notes_on_the_results": {"notes": ["By their coarse meshes of k-points, the list's energies can be several meV off.", "Its Eu has a moment of about 6 μB, which marks it as trivalent, or nearly so. The real trivalent ion has no moment in its ground state, since its orbital moment, which is left out here, cancels its spin. r²SCAN+rVV10 also puts its one empty majority-spin 4f level at or just above the Fermi level, which closes any real gap or makes it far too narrow.", "The magnetic order is undecided, since the lowest states are too close to rank with confidence. One of them has opposed spins and no net moment, and the values are for another.", "This is the lowest state found from 13 collinear starts. The list's distances and energies, per Eu, are from rougher runs with fewer k-points, on the structure relaxed from parallel spins. With the full k-points, and relaxed only where that promised a gain, the best other state lies within 0.1 meV per Eu of it. In the rougher runs, an opposed order at +1.7 meV per Eu has a gap in r²SCAN+rVV10 that is 0.06 eV wider than parallel spins'. The list leaves out further states, from +1.7 up."]}}